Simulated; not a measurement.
{"formula": "SrZrN2", "space_group": "R-3m", "property": "phonon spectrum", "method": {"name": "harmonic phonons by finite displacements in r²SCAN", "program": "Our DFT code for the forces and phonopy 4.13 for the interpolation, with our own scripts for the force constants and sums", "known_error": "In our tests of r²SCAN, 11 of 136 crystals with a measured structure had an imaginary mode, and in 7 crystals whose lowest mode was at 20i to 73i cm⁻¹, VASP's lay within 9 cm⁻¹ of it."}, "notes": ["The force constants are from frozen waves at 8 distinct wavevectors, on a superlattice that is at least 13 Å across.", "The LO–TO splitting is from Born charges and ε∞ found by perturbation theory in our DFT code with r²SCAN.", "The zone's boundary is listed only where a wave doubles the cell.", "The dispersion's lines are in the reciprocal axes of the conventional cell, and run from Γ up to the wave that doubles the primitive cell. A point with * is interpolated, which is least sure for the lowest branches, and can make a real mode imaginary. At ζ = 0 the longitudinal modes have their shift for that direction.", "A negative frequency is an imaginary one.", "Wavevectors q are in the reciprocal axes of the conventional cell."], "caution": "Some of these results are doubtful; see the notes after them.", "values": {"has_imaginary_modes": true, "most_imaginary_frequency_cm-1": -27, "most_imaginary_at": "q = (0, 1/2, 1)", "highest_frequency_cm-1": 602, "optical_frequencies_at_gamma_cm-1": [82, 82, 164, 164, 201, 363, 415, 415, 598], "frequencies_at_zone_boundary_cm-1": {"q = (0, 1/2, 1)": [-27, 105, 137, 158, 209, 297, 317, 329, 390, 415, 481, 598], "q = (1/2, 0, 1/2)": [61, 127, 152, 153, 212, 285, 344, 378, 395, 410, 491, 577], "q = (0, 0, 3/2)": [69, 69, 100, 100, 192, 199, 199, 208, 405, 405, 580, 600]}, "dispersion_cm-1": {"(ζ, 0, 0)": {"ζ = 0": [0, 0, 0, 82, 121, 164, 201, 363, 415, 415, 567, 598], "ζ = 3/8*": [53, 114, 127, 194, 200, 264, 320, 363, 390, 448, 479, 591], "ζ = 3/4": [73, 110, 119, 158, 190, 237, 267, 300, 405, 413, 535, 589], "ζ = 9/8*": [65, 99, 111, 119, 159, 221, 221, 310, 386, 399, 572, 590], "ζ = 3/2": [-27, 105, 137, 158, 209, 297, 317, 329, 390, 415, 481, 598]}, "(ζ, ζ, 0)": {"ζ = 0": [0, 0, 0, 82, 121, 164, 201, 363, 415, 415, 567, 598], "ζ = 1/6*": [78, 114, 135, 172, 208, 234, 306, 327, 409, 454, 501, 591], "ζ = 1/4": [104, 149, 175, 192, 199, 244, 348, 376, 428, 443, 457, 579], "ζ = 1/3*": [128, 142, 177, 190, 233, 234, 373, 386, 390, 457, 478, 571], "ζ = 1/2": [-27, 105, 137, 158, 209, 297, 317, 329, 390, 415, 481, 598]}, "(0, 0, ζ)": {"ζ = 0": [0, 0, 0, 82, 82, 164, 164, 291, 415, 415, 570, 598], "ζ = 3/8*": [29, 29, 57, 86, 86, 167, 167, 284, 414, 414, 570, 600], "ζ = 3/4*": [51, 51, 94, 94, 110, 178, 178, 264, 411, 411, 573, 602], "ζ = 9/8*": [64, 64, 99, 99, 158, 192, 192, 236, 407, 407, 578, 601], "ζ = 3/2": [69, 69, 100, 100, 192, 199, 199, 208, 405, 405, 580, 600]}}, "density_of_states": {"bin_width_cm-1": 40, "percent_of_modes": [0, 4, 9, 15, 8, 10, 6, 5, 7, 9, 9, 4, 4, 2, 9, 0], "percent_imaginary": "<0.1"}, "mean_frequency_cm-1": null, "zero_point_energy_meV_per_atom": null, "vibrational_entropy_J_per_K_mol_atoms": null, "isochoric_heat_capacity_J_per_K_mol_atoms": null}, "structure": {"cell": {"a": 3.373, "c": 17.751}, "sites": [["Sr", "3a", 0, 0, 0], ["Zr", "3b", 0, 0, 0.5], ["N", "6c", 0, 0, 0.2335]], "relaxed_in": "r²SCAN", "starting_structure": "a calculated one from the Materials Project"}, "ground_state": {"method": "r²SCAN", "program": "our DFT code", "energy_above_hull_meV_per_atom": 0, "magnetic_order": "none"}, "notes_on_the_results": {"notes": ["There are imaginary modes at 1 of the 8 wavevectors that were calculated. The lowest calculated mode is 27i cm⁻¹ at q = (0, 1/2, 1). It has 76% of its kinetic energy on Zr, 13% on Sr and 11% on N, and moves the atoms mostly perpendicular to c. Zr moves furthest. So the crystal would distort at 0 K, unless zero-point motion prevents it. Heat can make such a structure stable, which harmonic phonons can't show.", "The optical frequencies at Γ are without the shift of the longitudinal modes, which takes none above the highest.", "The sums over the modes don't count as values, since they need every mode to be real. With every imaginary mode taken as a real one of the same size, the sums over the zone give a mean frequency of 294 cm⁻¹, a zero-point energy of 54.6 meV per atom, and at 298 K an entropy of 22.9 and a heat capacity of 20.6 J/(K·mol of atoms).", "The remaining notes are on the crystal's structure and ground state.", "At its size, the gap in r²SCAN is typically 20 to 40% too narrow, by our tests, and can be under half the real one."]}, "run_times": {"this_property": ["Our DFT code, r²SCAN single point, 7 runs (4 atoms, 864 k-points): 9 to 22 s each on 4 vCPUs (AMD EPYC), summing to 2.2 min.", "Our DFT code, r²SCAN single point, 27 runs: from 9 s (8 atoms, 432 k-points) to 25 s (16 atoms, 216 k-points) on 16 vCPUs (AMD EPYC), summing to 7.2 min.", "Our DFT code, r²SCAN DFPT permittivity and Born charges with their ground state (4 atoms, 400 k-points, 1,350-point k-mesh for the density and further k-points of its own for the field's response): 35 s on 4 vCPUs (AMD EPYC).", "phonopy, phonon spectrum and thermal properties from given force constants (4 atoms): 2 s on 4 vCPUs (Intel Xeon).", "phonopy, phonon density of states from given force constants (4 atoms): 2 s on 4 vCPUs (Intel Xeon).", "phonopy, phonon dispersion from given force constants (4 atoms): 2 s on 4 vCPUs (Intel Xeon).", "Together these used 2.1 vCPU-hours."]}}